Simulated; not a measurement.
{"formula": "K2Mn3F8", "space_group": "C2/m", "property": "orbital make-up of the electronic states", "method": {"name": "r²SCAN+U (U = 1.7 eV on Mn), with Löwdin's projections of the states", "program": "our DFT code", "known_error": "In our tests on eleven compounds of Cr to Ni, VASP's U, which acts on other orbitals than our DFT code's, gave the d states 1 to 9 points more of the valence edge, in one made the lowest empty state another band's, and moved the d states' centre up by up to 0.4 eV and the anion's p down by up to 0.6 in the five where those were compared, while another choice of orbitals often changes a share by 10 to 60% of itself."}, "notes": ["Our DFT code projects the states on free atoms' orbitals, made orthogonal by Löwdin's method, and our own script averages over energy, so counts and shares are approximate.", "A shell's centre is the mean energy of the middle 80% of its filled states, over all its element's atoms, and its marks are the means around their 10% and 90% points. Its count includes its share of the bonds, so a formally empty shell has one too.", "What a shell has below the lowest energy that is counted, as in the 2s bands of N, O and F, is left out, so its count can be short.", "Energies are from the valence-band top, and states are counted down to −12 eV, or −17 for K 3p. A shell may have gaps between its marks, so its centre is a mean and needn't be a level. Weight in a distant band can pull a mark far out, and the centre too.", "The U lowers the filled states of the shell that it acts on and raises the empty ones, so these figures depend on its size.", "The shares of the highest filled and the lowest empty state are means over any states that are degenerate with them. Those within 0.3 eV can differ, since a flatter band nearby can outweigh that state.", "The remaining notes are on the crystal's structure and ground state.", "In our tests on five chlorides and bromides, the gap in r²SCAN with a U was up to 1.5 eV too narrow. We have tested no fluoride, whose gap may be several eV too narrow.", "r²SCAN+U can choose the wrong magnetic order, or give one to a crystal that really has none."], "caution": "Some of these results are doubtful; see the notes after them.", "structure": {"cell": {"a": 12.371, "b": 6.632, "c": 5.585, "beta": 110.02}, "sites": [["K", "4i", 0.2777, 0, 0.8362], ["Mn", "2a", 0, 0, 0], ["Mn", "4h", 0, 0.2597, 0.5], ["F", "4i", 0.0921, 0, 0.4069], ["F", "4i", 0.3966, 0, 0.5348], ["F", "8j", 0.0976, 0.2159, 0.8861]], "relaxed_in": "r²SCAN+U (U = 1.7 eV on Mn)", "starting_structure": "a calculated one from the Alexandria database"}, "values": {"filled_shells": {"K 3p": {"electrons_per_atom": 6.0, "centre_eV": -12.23, "lower_mark_eV": -12.3, "upper_mark_eV": -12.2}, "Mn 3d": {"electrons_per_atom": 5.1, "centre_eV": -2.07, "lower_mark_eV": -5.2, "upper_mark_eV": -0.4}, "F 2p": {"electrons_per_atom": 5.7, "centre_eV": -4.39, "lower_mark_eV": -5.5, "upper_mark_eV": -2.9}}, "shares_within_0.3_eV_of_the_valence_band_top_percent": {"Mn 3d": 66, "F 2p": 33, "the rest": 1}, "shares_within_0.3_eV_of_the_conduction_band_bottom_percent": {"F 2p": 3, "the rest": 96}, "shares_of_the_highest_filled_state_percent": {"Mn 3d": 64, "F 2p": 35, "the rest": 1}, "shares_of_the_lowest_empty_state_percent": {"F 2p": 2, "Mn 3d": 1, "the rest": 98}, "other_spins_edge_below_the_valence_band_top_eV": 3.31, "other_spins_edge_above_the_conduction_band_bottom_eV": 0.59, "top_and_bottom_have_opposite_spins": false}, "ground_state": {"method": "r²SCAN+U", "program": "our DFT code", "energy_above_hull_meV_per_atom": 49, "magnetic_order": "ferromagnetic", "kind_of_order_is_decided_in_this_method": false}, "notes_on_the_results": {"notes": ["The highest energy at which K 3p holds most of the states is −12.15 eV, and the next band begins 5.95 eV above that.", "The rest of the states lies in shells that aren't named, such as most elements' outer s, or in no orbital, as between the atoms. At the conduction-band bottom it is so large that the named shells are a poor description. Most metals' empty p shells aren't projected on, so their neighbours' counts and shares take in part of that weight.", "The remaining notes are on the crystal's structure and ground state.", "The magnetic order is undecided, since the lowest states are too close to rank with confidence.", "The gap depends on the order: in r²SCAN+U and on the same k-points, another state, with opposed spins and no net moment, has a gap that is 0.23 eV wider."]}, "run_times": {"this_property": ["Our DFT code, r²SCAN+U single point with density of states (13 atoms, 5×5×5 k-mesh, 1,100-point k-mesh for the density of states, spin-polarised): 34 s on 16 vCPUs (AMD EPYC)."]}}